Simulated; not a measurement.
{"formula": "RbFeMo2O8", "space_group": "P-3m1", "property": "relaxed structure and ground state", "method": {"name": "r²SCAN+U (U = 2.5 eV on Fe and 2.7 eV on Mo)", "program": "dft", "in_general": "The crystal is relaxed with density functional theory in a plane-wave PAW code, using r²SCAN+U, with spin. That is r²SCAN, a meta-GGA functional, with Dudarev's U of 1.4 eV on Ti, 1 eV on V, 1 eV on Cr, 1.7 eV on Mn, 2.5 eV on Fe, 2.3 eV on Co, 2.4 eV on Ni, 2.7 eV on Mo and 3 eV on W. DFT starts from a learned potential's guess (PET-MAD or PET-OMat) where that lies near the starting structure, and from the starting structure too where the guess goes far. A few collinear magnetic orders are tried wherever a moment survives, and the relaxation keeps the starting symmetry unless such an order, or an order of the orbitals, lowers it. All this is at 0 K, for perfectly ordered crystals, without zero-point energy, spin–orbit coupling or long-range dispersion forces. Each U acts on the metal's d orbitals, made orthogonal to its neighbours' orbitals. Shinagawa et al. fitted the values to oxides' enthalpies and cathodes' voltages (2026, arXiv:2611.35542), and we refitted V's and Fe's to measured enthalpies, since theirs act on other orbitals and are too strong on these. With a U the d electrons can settle in several states. So where a magnetic ion's electrons have a choice of orbitals, or a magnet has little or no gap, the DFT code searches for the lowest state within the cell. Where its orbitals have less symmetry than the crystal, the atoms are free to follow. Bonding puts some charge into orbitals that are formally empty, most often under 0.4 of an electron for each orbital and spin, but up to about 0.75 in those that point at the anions around trivalent or tetravalent Mn or Ni. So a d shell's printed occupations add up to more than its ion's count, by about 0.3 for a divalent ion in an oxide, 1 for a trivalent one, 2 for a tetravalent one, and 2 to 4.5 where it is formally empty.", "caveats": ["The reference energies of O₂, F₂, Cl₂ and each metal with a U, and most values of U, were fitted to measured formation enthalpies, which may have included this crystal's.", "Iron's U was chosen here to suit measured enthalpies, one measured voltage and the measured band gap of Fe₂O₃."]}, "structure": {"cell": {"a": 5.708, "c": 7.472}, "sites": [["Rb", "1a", 0, 0, 0], ["Fe", "1b", 0, 0, 0.5], ["Mo", "2d", "1/3", "2/3", 0.2673], ["O", "2d", "1/3", "2/3", 0.0368], ["O", "6i", 0.1623, 0.8377, 0.3413]], "relaxed_in": "r²SCAN+U (U = 2.5 eV on Fe and 2.7 eV on Mo)", "starting_structure": "a calculated one from the Materials Project", "before_relaxation": {"space_group": "P-3m1", "cell": {"a": 5.788, "c": 7.877}, "sites": [["Rb", "1a", 0, 0, 0], ["Fe", "1b", 0, 0, 0.5], ["Mo", "2d", "1/3", "2/3", 0.2791], ["O", "2d", "1/3", "2/3", 0.0568], ["O", "6i", 0.1614, 0.8386, 0.3486]]}}, "values": {"volume_Å3_per_atom": 17.57, "density_g_per_cm3": 3.63, "formation_energy_eV_per_atom": -1.984, "band_gap_eV": 2.92, "least_direct_gap_eV": 2.93, "magnetic_order": "antiferromagnetic", "net_spin_moment_μB_per_formula_unit": 0.0, "largest_atomic_spin_moment_μB": 4.05}, "notes_on_the_results": {"notes": ["Relaxed RbFeMo₂O₈: space group P-3m1, 12 atoms in the primitive cell, 17.57 Å³ per atom, 3.63 g/cm³", "Neighbours: Rb has 12 O (6 at 3.01 and 6 at 3.31 Å). Fe has 6 O at 1.99 Å [FeO₆ octahedron]. Mo has 4 O (1 at 1.72 and 3 at 1.78 Å) [MoO₄ tetrahedron]. O1 has 1 Mo at 1.72 Å and 3 Rb at 3.31 Å. O2 has 1 Mo at 1.78 Å, 1 Fe at 1.99 Å (Mo–O–Fe 162°) and 1 Rb at 3.01 Å. The shortest Fe–Mo distance is 3.73 Å, Rb–Fe 3.74 Å and Rb–Mo 3.85 Å.", "Formation energy: −1.984 eV per atom, from bcc Rb (space group Im-3m), Fe's fitted energy, Mo's fitted energy and O₂'s fitted energy.", "Magnetism: undecided, since the lowest states are too close to rank with confidence. One has a net moment of 5.0 μB per formula unit, and the results here are for another, which is antiferromagnetic, with no net moment. Spins are opposed in 2/3 of the Fe–Fe pairs at 5.71 Å and in all at 7.47 Å. The spins form alternating (011) layers, 4.1 Å apart. The moments within atomic spheres, whose radii are about 0.4 of each atom's shortest bond and so grow with it, are Fe ±4.05, O2 ±0.06 μB.", "This is the lowest state found from five collinear starts. On the structure relaxed from parallel spins, rougher runs with fewer k-points give the states these energies in meV per Fe, by the share of Fe–Fe pairs that are opposed: this order (2/3 at 5.71 Å and all at 7.47 Å), −0.5; 2/3 at 5.71 Å and none at 7.47 Å, −0.5; none at 5.71 Å and all at 7.47 Å, 0.0; parallel, 0. With the full k-points, and relaxed only where that promised a gain, this state lies 0.5 meV per Fe below parallel spins. Relaxing this order promised next to no gain, so its structure is the one to which the parallel start relaxed. The gap depends on the order: in r²SCAN+U and on the same k-points, the other state, with a net moment of 5.0 μB per formula unit, has a gap that is 0.22 eV narrower. The list leaves out the state without moments, which lies at +3063.", "Occupations of the d shells' natural orbitals, out of 1 for each spin, with U = 2.5 eV on Fe and 2.7 eV on Mo: Fe, majority 0.99 × 3, 0.98 × 2 and minority 0.22 × 2, 0.09 × 3; Mo, 0.41 × 2, 0.40, 0.39, 0.38 in both spins.", "Band gap (r²SCAN+U): 2.92 eV, indirect. The least direct gap is 2.93 eV. That is in the zone of the magnetic cell, which is twice as large as the crystal's primitive cell and folds its bands."]}, "run_times": {"this_calculation": ["r²SCAN+U single point, 7 runs (spin-polarised): from 6 s (12 atoms, 48 k-points) to 19 s (24 atoms, 24 k-points, light settings) on 4 vCPUs, summing to 92 s.", "r²SCAN+U single point, 2 runs (spin-polarised): 10 s (12 atoms, 288 k-points) and 22 s (24 atoms, 144 k-points) on 16 vCPUs.", "r²SCAN+U relaxation (12 atoms, 48 k-points, spin-polarised, 6 steps): 14 s on 4 vCPUs (AMD EPYC).", "r²SCAN+U single point, 2 runs (12 atoms): 6 s (36 k-points, light settings) and 21 s (48 k-points, spin-polarised) on 4 vCPUs (AMD EPYC).", "r²SCAN+U single point with band energies, 2 runs (24 atoms, 144 k-points, spin-polarised): 24 s (bands at 51 k-points) and 47 s (bands at 75 k-points) on 16 vCPUs (AMD EPYC).", "Together these used 36 vCPU-minutes."]}}